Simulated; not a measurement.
{"material": "A free film of antipolar orthorhombic (Pbca) ZrO2 with (010) faces, 6 layers of cations thick, at its crystal's own lattice, with 2 × (H2O taken up) on each face of the cell", "series": ["A free film of antipolar orthorhombic (Pbca) ZrO2 with (010) faces, 6 layers of cations thick, at its crystal's own lattice, with both faces ended alike. What changes is the ending.", "A free film of a compound in the phase antipolar orthorhombic (Pbca) with (010) faces, 6 layers of cations thick, at its crystal's own lattice, with 2 × (H2O taken up) on each face of the cell. What changes is the compound.", "A free film of antipolar orthorhombic (Pbca) ZrO2 with (010) faces, 6 layers of cations thick, at its crystal's own lattice, with n × (H2O taken up) on each face of the cell. What changes is the number n."], "method": "Plane-wave PAW DFT in VASP 6.6.1, with static nuclei and a 600 eV cutoff, on a neutral periodic film of Zr24O52H8 with 14 Å of vacuum and a dipole correction. It was cut from the crystal's r²SCAN+rVV10 structure (indexed on a cell of 10.068, 5.263 and 5.085 Å at 90.0°, 90.0° and 90.0°), with a face of 5.085 × 10.068 Å at 90.0°. Energies are on a 2×1 k-mesh that is shifted off Γ. Levels are on a 2×2 one with Γ, which can miss a band's edge, and so are HSE06's energies, as differences from r²SCAN+rVV10's. One-shot HSE06 is HSE06's energy and levels on r²SCAN+rVV10's orbitals, without self-consistency. There is no vibrational energy, substrate or electrode. The learned potential PET-MAD, with an electrostatic term of ours, relaxed 1797 arrangements of a face on 4 cuts of the crystal, with the inside held, and then 110 whole films. It also relaxed 8 starts made from the forms that like films take at another thickness or strain, in a smaller cell or in a like compound. With steps from PET-MAD, r²SCAN+rVV10 relaxed 3 structures, and this is the lowest that keeps the phase. The others ended +0.00 and +0.00 eV from it. No larger cell was searched, and no other phase unless this film or a like one fell into it. Every atom was free, with no symmetry. The other functionals' values are single points on that structure and on its crystal's. By our own marks, a film keeps its phase if at most a twentieth of its middle layers' bonds break, as few are new, and as vectors they lie within 0.35 Å of the crystal's on average. A bond that moves by over 1.2 Å counts as broken.", "known_errors": ["r²SCAN+rVV10's adsorption energies of water, with no vibrations, against 10 heats measured on oxides' powders: 39% off on average (our mark is 25%), and 10 are too large in size; the changes between them are 59% off (mark 50%), and 26 of 33 go the right way. This missed our marks.", "r²SCAN+rVV10's adsorption energies of water and ammonia, with no vibrations, against 6 from thermal desorption off single faces of TiO2 and MgO: 24% off on average (our mark is 25%), and 5 are too large in size; the changes between them are 40% off (mark 50%), and 6 of 6 go the right way. This met our marks.", "r²SCAN+rVV10's surface energies with water, against 7 measured on powders: 62% off on average (our mark is 25%), and 0 are too large in size; the changes between them are 92% off (mark 50%), and 13 of 17 go the right way. This missed our marks.", "The crystals' ionisation energies in HSE06, one-shot or self-consistent, against 9 from photoemission on oxides and GaN: 7% off on average (our mark is 10%), and 3 are too large in size; the changes between them are 71% off (mark 50%), and 24 of 27 go the right way. This missed our marks.", "A search with twice the effort, from another seed, found a lower form, by over 0.02 J/m², in 3 of 34 films with an ending or moved ions that keep their phase. The largest gain was 0.09 J/m², or 8% of their mean surface energy.", "The records give the forms so found, but a film with no such start may have missed as much.", "With hydrogen on the faces, the levels depend on which of several nearly tied arrangements is lowest. In 33 of our first 94 watered films with several forms, those within 0.1 eV of each other differed by over 0.5 eV in the vacuum's step, and by up to 1.9 eV, or 30% of an ionisation energy.", "In PBEsol, Quantum ESPRESSO's energies for each area differ from VASP's by 1.1% on average, in 82 of our bare films.", "On average over the 319 of our bare ZrO2 films that had both, one-shot HSE06 differs from self-consistent HSE06 by 0.2% in the energy for each area, +0.05 eV (+0.6%) in the ionisation energy and +0.12 eV (+2.4%) in the gap."], "doubts": ["Some of these results are doubtful; see the notes after them."], "thickness_at_the_crystal's_density_nm": 1.58, "r²SCAN+rVV10_phase": "Of the 84 bonds that its middle has as cut, it has broken 0, and it has made 0 new. As vectors they lie 0.04 Å from the crystal's. The coordination there is 6.8. So it keeps its phase.", "energies": {"about": "The film's energy over that of its crystal and the gases, for the area of its two faces, so it's their mean. The cell takes up 4 H2O, as free molecules at 0 K.", "surface_energy_J_per_m2": {"r²SCAN+rVV10": 0.544, "r²SCAN": 0.404, "PBEsol": 0.364, "LDA": 0.312, "one-shot HSE06": 0.38, "spread_as_percent_of_the_main_value": 43}, "the_compound's_usual_phase": "monoclinic (P2₁/c)", "the_film's_energy_over_that_phase's_crystal_and_the_gases_meV_per_cation": {"r²SCAN+rVV10": 166.0, "r²SCAN": 147.3, "PBEsol": 138.1, "LDA": 109.6, "one-shot HSE06": 155.6}, "its_own_crystal's_part_of_that_meV_per_cation": {"r²SCAN+rVV10": 21.0, "r²SCAN": 39.8, "PBEsol": 41.0, "LDA": 26.4, "one-shot HSE06": 54.5}, "coverage": "3.91 × (H2O taken up) per nm²", "energy_of_the_change_from_the_bare_film_eV": {"for": "each (H2O taken up)", "r²SCAN+rVV10": -2.286, "r²SCAN": -2.103, "PBEsol": -1.935, "LDA": -2.375, "one-shot HSE06": -1.862, "methods_agree_on_the_sign": "yes"}}, "r²SCAN+rVV10_stress": {"about": "The film's stress beyond its crystal's, as the mean of its two faces. It's positive where a face would shrink, and x is along the cell's first axis.", "surface_stress_N_per_m": {"xx": -0.43, "yy": -1.85, "xy": 0.21}}, "levels_eV": {"the_top's_vacuum_over_the_bottom's": {"r²SCAN+rVV10": 0.0, "r²SCAN": 0.0, "PBEsol": 0.0, "LDA": 0.0}, "about_the_edges": "Against the vacuum beside each face. The film's own edges are its last filled and first empty levels, wherever in the film they lie. The crystal's edges are those of the bulk, placed by the mean potential at the middle layers' cations, so they leave out surface states and confinement.", "the_film's_own_edges": {"r²SCAN+rVV10": {"top": {"ionisation_energy": 7.09, "electron_affinity": 2.85}, "bottom": {"ionisation_energy": 7.09, "electron_affinity": 2.86}, "gap": 4.23}, "one-shot HSE06": {"top": {"ionisation_energy": 7.83, "electron_affinity": 2.39}, "bottom": {"ionisation_energy": 7.83, "electron_affinity": 2.39}, "gap": 5.44}}, "the_crystal's_edges": {"r²SCAN+rVV10": {"top": {"ionisation_energy": 7.22, "electron_affinity": 2.86}, "bottom": {"ionisation_energy": 7.22, "electron_affinity": 2.86}, "gap": 4.36}, "one-shot HSE06": {"top": {"ionisation_energy": 7.97, "electron_affinity": 2.4}, "bottom": {"ionisation_energy": 7.97, "electron_affinity": 2.4}, "gap": 5.57}}, "change_in_the_crystal's_ionisation_energy_from_the_bare_film_as_the_faces'_mean": {"r²SCAN+rVV10": -1.71, "one-shot HSE06": -1.71, "methods_agree_on_the_sign": "yes"}, "a_triplet's_energy_over_this_state_in_r²SCAN+rVV10": "about 4.4. "}, "r²SCAN+rVV10_structure": {"about": "Coordinations are Hoppe's effective ones, with their weighted bond lengths. An anion's charge is Bader's, with its hydrogens'. A face's anions are those down to 1.2 Å under its outer layer of cations.", "space_group_within_0.05_A": "Pc", "its_cut_leaves_two_like_faces": true, "the_crystal": {"coordination": 6.8, "bond_A": 2.151, "bader_charge_e": 2.68, "anions": ["8 O on 3 cations at 2.12 Å, -1.33 e", "8 O on 4 cations at 2.19 Å, -1.35 e"]}, "layers_of_cations_from_the_top": {"coordination": [6.2, 6.8, 6.8, 6.8, 6.8, 6.2], "bond_A": [2.126, 2.145, 2.149, 2.149, 2.145, 2.126], "bader_charge_e": [2.67, 2.68, 2.68, 2.68, 2.68, 2.67]}, "spacings_between_them_A": [2.567, 2.647, 2.627, 2.647, 2.567], "their_changes_from_the_crystal's_percent": [-2.4, 0.6, -0.2, 0.6, -2.4], "each_face's_anions_and_any_foreign_ones_inside": {"top": ["2 O on 2 cations at 1.99 Å, -1.27 e", "2 O on 3 cations at 2.12 Å, -1.34 e", "4 OH on 2 cations at 2.19 Å, -0.68 e"], "bottom": ["2 O on 2 cations at 1.99 Å, -1.27 e", "2 O on 3 cations at 2.12 Å, -1.34 e", "4 OH on 2 cations at 2.19 Å, -0.68 e"]}, "cell_A": [[5.085, 0.0, 0.0], [0.0, 10.068, 0.0], [0.0, 0.0, 30.8]], "fractional_positions": {"H": "0.6252 0.4113 0.7722; 0.1597 0.5752 0.7648; 0.3251 0.0928 0.7641; 0.8211 0.8808 0.7615; 0.3202 0.8807 0.2385; 0.8243 0.0927 0.2360; 0.6591 0.5753 0.2352; 0.1244 0.4112 0.2278", "O": "0.4605 0.0345 0.7529; 0.0198 0.5225 0.7526; 0.9574 0.9404 0.7510; 0.5281 0.4444 0.7477; 0.9936 0.2323 0.7448; 0.5401 0.7486 0.7431; 0.0704 0.7175 0.6909; 0.4485 0.2190 0.6884; 0.0156 0.9876 0.6704; 0.4778 0.4848 0.6697; 0.5154 0.9754 0.6695; 0.9788 0.4819 0.6684; 0.9394 0.2328 0.6573; 0.5901 0.7212 0.6531; 0.1254 0.7924 0.6061; 0.3824 0.2893 0.6051; 0.5153 0.0229 0.5880; 0.9886 0.5229 0.5875; 0.0138 0.0268 0.5832; 0.4895 0.5259 0.5829; 0.8758 0.2885 0.5660; 0.6300 0.7903 0.5649; 0.1274 0.7121 0.5213; 0.3783 0.2125 0.5207; 0.0035 0.9783 0.5015; 0.4988 0.4783 0.5015; 0.9988 0.4783 0.4986; 0.5035 0.9784 0.4985; 0.8782 0.2124 0.4793; 0.6273 0.7120 0.4787; 0.1298 0.7902 0.4351; 0.3755 0.2884 0.4340; 0.9891 0.5258 0.4171; 0.5135 0.0268 0.4168; 0.4883 0.5228 0.4126; 0.0150 0.0228 0.4121; 0.8820 0.2893 0.3950; 0.6250 0.7924 0.3940; 0.0895 0.7211 0.3470; 0.4388 0.2326 0.3427; 0.4782 0.4818 0.3316; 0.0148 0.9754 0.3305; 0.9772 0.4847 0.3303; 0.5150 0.9876 0.3296; 0.9479 0.2189 0.3116; 0.5697 0.7175 0.3092; 0.0392 0.7484 0.2570; 0.4928 0.2323 0.2552; 0.0274 0.4443 0.2523; 0.4566 0.9403 0.2490; 0.5192 0.5226 0.2474; 0.9597 0.0345 0.2471", "Zr": "0.2819 0.8714 0.7149; 0.7713 0.1073 0.7115; 0.2024 0.3645 0.7114; 0.7266 0.6070 0.7101; 0.2658 0.1152 0.6348; 0.2385 0.6169 0.6343; 0.7623 0.8828 0.6227; 0.7379 0.3838 0.6226; 0.2577 0.8862 0.5485; 0.2452 0.3857 0.5485; 0.7544 0.1162 0.5369; 0.7488 0.6164 0.5367; 0.2486 0.6163 0.4633; 0.2543 0.1161 0.4632; 0.7449 0.3856 0.4515; 0.7575 0.8862 0.4515; 0.2374 0.3837 0.3774; 0.2618 0.8827 0.3773; 0.7380 0.6168 0.3657; 0.7653 0.1152 0.3652; 0.2260 0.6069 0.2900; 0.7018 0.3644 0.2887; 0.2706 0.1072 0.2885; 0.7811 0.8713 0.2852"}}, "notes_on_the_results": {"doubts": ["The bare film that its change counts from is only metastable, 0.05 J/m² over one that has left the phase, in r²SCAN+rVV10."]}, "run_times": ["a crystal's r²SCAN+rVV10 relaxation in VASP, with steps from PET-MAD, 2 runs (12 to 24 atoms): 274 to 554 s each on 16 vCPUs (AMD EPYC).", "a search of the faces with the learned potential PET-MAD, 12 runs (72 to 84 atoms): 163 to 752 s each on 16 vCPUs (AMD EPYC, Intel Xeon).", "a film's r²SCAN+rVV10 relaxation in VASP, with steps from PET-MAD, 7 runs (72 to 84 atoms): 722 to 1,719 s each on 16 vCPUs (AMD EPYC, Intel Xeon).", "relaxations with the learned potential PET-MAD, 6 runs (72 to 84 atoms): 32 to 71 s each on 8 vCPUs (AMD EPYC, Intel Xeon).", "a film's single points in VASP, in r²SCAN+rVV10, r²SCAN, PBEsol and the LDA, with Bader's charges by critic2, 2 runs (72 to 84 atoms): 1,933 to 2,414 s each on 16 vCPUs (AMD EPYC).", "a film's r²SCAN+rVV10 single point in VASP, as a triplet (84 atoms): 4,358 s on 16 vCPUs (AMD EPYC).", "a film's one-shot HSE06 single point in VASP, after one in r²SCAN+rVV10, 2 runs (72 to 84 atoms): 1,440 to 1,713 s each on 32 vCPUs (AMD EPYC).", "a crystal's single points in VASP, in r²SCAN+rVV10, r²SCAN, PBEsol and the LDA, with Bader's charges by critic2 (24 atoms): 484 s on 8 vCPUs (AMD EPYC).", "a crystal's one-shot HSE06 single point in VASP, after one in r²SCAN+rVV10, 2 runs (24 atoms): 330 to 355 s each on 16 vCPUs (AMD EPYC).", "a crystal's single points in VASP, in r²SCAN+rVV10, r²SCAN, PBEsol and the LDA, with Bader's charges by critic2, 2 runs (12 to 24 atoms): 179 to 523 s each on 16 vCPUs (AMD EPYC).", "a crystal's one-shot HSE06 single point in VASP, after one in r²SCAN+rVV10 (12 atoms): 197 s on 8 vCPUs (AMD EPYC).", "a molecule's r²SCAN+rVV10 relaxation in VASP, and its single points in the other functionals (3 atoms): 457 s on 16 vCPUs (AMD EPYC)."]}